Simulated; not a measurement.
{"formula": "Ca2ZnGa6", "space_group": "C2/m", "property": "electric field gradients and quadrupole couplings", "method": {"name": "r²SCAN", "program": "dft", "known_error": "In our tests on 74 crystals, 83 quadrupole couplings of various elements lay typically 10% from the measured ones, and within 25% four times in five, though small ones can be far off."}, "notes": ["The gradients are for atoms at rest. Vzz is the tensor's principal value of largest size. A coupling is the size of eQVzz/h, for the isotope's tabulated quadrupole moment Q (Stone, IAEA, INDC(NDS)-0833, 2021). A site's number counts its element's sites in the structure's order."], "caution": "Some of these results are doubtful; see the notes after them.", "structure": {"cell": {"a": 10.196, "b": 5.89, "c": 6.126, "beta": 106.37}, "sites": [["Ca", "4i", 0.3529, 0, 0.1483], ["Zn", "2a", 0, 0, 0], ["Ga", "4i", 0.1181, 0, 0.673], ["Ga", "8j", 0.1364, 0.2756, 0.335]], "relaxed_in": "r²SCAN", "starting_structure": "a calculated one from the Alexandria database"}, "values": {"sites": {"Ca": {"Vzz_1e21_V_per_m2": -0.31, "asymmetry": 0.98, "isotope": "43Ca", "quadrupole_coupling_size_MHz": 0.31, "highest_NQR_line_MHz": 0.06}, "Zn": {"Vzz_1e21_V_per_m2": null}, "Ga1": {"Vzz_1e21_V_per_m2": -3.88, "asymmetry": 0.99, "isotope": "69Ga", "quadrupole_coupling_size_MHz": 16.1, "highest_NQR_line_MHz": 9.26}, "Ga2": {"Vzz_1e21_V_per_m2": 4.24, "asymmetry": 0.45, "Vzz_axis": "towards a neighbouring Ga", "isotope": "69Ga", "quadrupole_coupling_size_MHz": 17.5, "highest_NQR_line_MHz": 9.04}}}, "ground_state": {"method": "r²SCAN", "program": "dft", "energy_above_hull_meV_per_atom": 113, "magnetic_order": "none"}, "notes_on_the_results": {"notes": ["In 10²¹ V/m², Vzz comes out as −0.18 (asymmetry 0.05) at Zn. That isn't given as a value, since it changes much with the k-points.", "By Löwdin's projections, Ga1's p orbital along the axis of Vzz holds 0.85 electrons, and the two across it 0.69 each on average; Ga2's p orbital along the axis of Vzz holds 0.64 electrons, and the two across it 0.79 each on average. These counts move charge from anions to cations, so they compare only between sites with like neighbours, and to about 0.03 electron. In our tests an imbalance of under 0.2 electron followed the gradient poorly.", "At Ca, a coarser mesh of k-points may change the gradient by up to a quarter, or by 0.04 × 10²¹ V/m² where it is small.", "Where the asymmetry is near 1, Vzz's sign and axis say little."]}, "run_times": {"this_property": ["r²SCAN single point with electric field gradients, 2 runs (9 atoms): 15 s (1,089 k-points) and 36 s (2,352 k-points) on 16 vCPUs (AMD EPYC).", "r²SCAN single point (9 atoms, 540 k-points): 23 s on 16 vCPUs (AMD EPYC).", "Together these used 20 vCPU-minutes."]}}